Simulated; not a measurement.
{"series": "Ions by the loss of X from Zr(OH)X2, in the gas", "what_changes": "the ligand X", "about": "These values are gathered from the members' own records, and the series may have further members that aren't given here. A pair of members is compared in the methods that have both. The methods disagree on it if two put it in opposite orders, each by more than any stated margin, and it's otherwise too close to tell if one is within that margin. Signs are counted likewise. A percentage is null where the mean size is within the margin. Agreement between methods doesn't show that they're right.", "quantities": [{"quantity": "the threshold at 0 K of dissociative attachment, with the electron on what is lost, in eV", "methods_and_checks": ["A threshold is the least energy that an electron has to bring for the parts at rest, with no barrier or resonance calculated, and a negative one means that the step gives out energy. Single points in PySCF, in a triple-zeta basis with diffuse functions (quadruple zeta for CCSD(T)), on ωB97X-D3(BJ) structures, with a shared spin–orbit shift and, unless the value is vertical, zero-point energy. A member may never have been made. Each ion has the lowest form that any start reached. Other isomers weren't searched for, and may lie lower. Thresholds of attachment aren't checked against measurements."], "members": [{"member": "e⁻ + ZrF2(OH) → ZrF(OH) + F⁻ (X = F)", "note": "The singlet of ZrF(OH) lies too close to its triplet to be sure of its spin.", "ωB97M-V": 3.64, "PBE0-D3(BJ)": 3.57, "r²SCAN-D4": 3.64, "B2GP-PLYP-D3(BJ)": 3.6, "CCSD(T)": 3.65}, {"member": "e⁻ + ZrCl2(OH) → ZrCl(OH) + Cl⁻ (X = Cl)", "note": "The singlet of ZrCl(OH) lies too close to its triplet to be sure of its spin.", "ωB97M-V": 1.81, "PBE0-D3(BJ)": 1.78, "r²SCAN-D4": 1.8, "B2GP-PLYP-D3(BJ)": 1.87, "CCSD(T)": 1.85}, {"member": "e⁻ + Zr(NMe2)2(OH) → Zr(NMe2)(OH) + NMe2⁻ (X = NMe2, dimethylamido)", "note": "The methods disagree on the spin of Zr(NMe2)(OH): the triplet is lower in PBE0-D3(BJ) and r²SCAN-D4, by up to 0.05 eV. The relaxed Zr(NMe2)(OH) is taken as the singlet in every method. In ωB97M-V, Zr(NMe2)(OH) is a mixture of spins (⟨S²⟩ is 0.56, against 0.00 for a pure singlet), and no energy is corrected for that.", "ωB97M-V": 3.44, "PBE0-D3(BJ)": 3.51, "r²SCAN-D4": 3.44, "B2GP-PLYP-D3(BJ)": 3.63}], "agreement": {"margin": 0.05, "all methods": {"on_each_member's_sign": {"agree": 3, "disagree": 0}, "on_each_pair's_order": {"agree": 2, "disagree": 0, "too_close_to_tell": 1}}, "PBE0-D3(BJ) against ωB97M-V": {"on_each_member's_sign": {"agree": 3, "disagree": 0}, "on_each_pair's_order": {"agree": 3, "disagree": 0}, "mean_difference": -0.01, "mean_absolute_difference_as_percent_of_the_mean_size": 1.9, "mean_absolute_difference_in_changes_between_members_as_percent_of_their_mean_size": 7.7}, "r²SCAN-D4 against ωB97M-V": {"on_each_member's_sign": {"agree": 3, "disagree": 0}, "on_each_pair's_order": {"agree": 3, "disagree": 0}, "mean_difference": -0.00333, "mean_absolute_difference_as_percent_of_the_mean_size": 0.1, "mean_absolute_difference_in_changes_between_members_as_percent_of_their_mean_size": 0.5}, "B2GP-PLYP-D3(BJ) against ωB97M-V": {"on_each_member's_sign": {"agree": 3, "disagree": 0}, "on_each_pair's_order": {"agree": 2, "disagree": 0, "too_close_to_tell": 1}, "mean_difference": 0.07, "mean_absolute_difference_as_percent_of_the_mean_size": 3.3, "mean_absolute_difference_in_changes_between_members_as_percent_of_their_mean_size": 12.6}, "CCSD(T) against ωB97M-V": {"on_each_member's_sign": {"agree": 2, "disagree": 0}, "on_each_pair's_order": {"agree": 1, "disagree": 0}, "mean_difference": 0.025, "mean_absolute_difference_as_percent_of_the_mean_size": 0.9, "mean_absolute_difference_in_changes_between_members_as_percent_of_their_mean_size": 1.6}}}, {"quantity": "the threshold at 0 K of dissociative ionisation, in eV", "methods_and_checks": ["A threshold is the least energy that an electron has to bring for the parts at rest, with no barrier or resonance calculated, and a negative one means that the step gives out energy. Single points in PySCF, in a triple-zeta basis with diffuse functions (quadruple zeta for CCSD(T)), on ωB97X-D3(BJ) structures, with a shared spin–orbit shift and, unless the value is vertical, zero-point energy. A member may never have been made. Each ion has the lowest form that any start reached. Other isomers weren't searched for, and may lie lower. The check that follows covers only the members that are marked as within it. On 16 measured thresholds of dissociative ionisation (of halomethanes, three hydrides and three carbonyls), ωB97M-V is off by a mean of 0.25 eV (2.1%), which passes the limit of 3% that was set beforehand, as do its trends."], "members": [{"member": "e⁻ + ZrF2(OH) → ZrF(OH)⁺ + F + 2 e⁻ (X = F)", "ωB97M-V": 13.55, "PBE0-D3(BJ)": 13.46, "r²SCAN-D4": 13.57, "B2GP-PLYP-D3(BJ)": 13.62, "CCSD(T)": 13.68}, {"member": "e⁻ + ZrCl2(OH) → ZrCl(OH)⁺ + Cl + 2 e⁻ (X = Cl)", "ωB97M-V": 12.03, "PBE0-D3(BJ)": 11.99, "r²SCAN-D4": 12.04, "B2GP-PLYP-D3(BJ)": 12.08, "CCSD(T)": 12.1}, {"member": "e⁻ + Zr(NMe2)2(OH) → Zr(NMe2)(OH)⁺ + NMe2 + 2 e⁻ (X = NMe2, dimethylamido)", "ωB97M-V": 9.57, "PBE0-D3(BJ)": 9.49, "r²SCAN-D4": 9.39, "B2GP-PLYP-D3(BJ)": 9.66}], "agreement": {"margin": 0.05, "all methods": {"on_each_member's_sign": {"agree": 3, "disagree": 0}, "on_each_pair's_order": {"agree": 3, "disagree": 0}}, "PBE0-D3(BJ) against ωB97M-V": {"on_each_member's_sign": {"agree": 3, "disagree": 0}, "on_each_pair's_order": {"agree": 3, "disagree": 0}, "mean_difference": -0.07, "mean_absolute_difference_as_percent_of_the_mean_size": 0.6, "mean_absolute_difference_in_changes_between_members_as_percent_of_their_mean_size": 1.3}, "r²SCAN-D4 against ωB97M-V": {"on_each_member's_sign": {"agree": 3, "disagree": 0}, "on_each_pair's_order": {"agree": 3, "disagree": 0}, "mean_difference": -0.05, "mean_absolute_difference_as_percent_of_the_mean_size": 0.6, "mean_absolute_difference_in_changes_between_members_as_percent_of_their_mean_size": 5.0}, "B2GP-PLYP-D3(BJ) against ωB97M-V": {"on_each_member's_sign": {"agree": 3, "disagree": 0}, "on_each_pair's_order": {"agree": 3, "disagree": 0}, "mean_difference": 0.07, "mean_absolute_difference_as_percent_of_the_mean_size": 0.6, "mean_absolute_difference_in_changes_between_members_as_percent_of_their_mean_size": 1.0}, "CCSD(T) against ωB97M-V": {"on_each_member's_sign": {"agree": 2, "disagree": 0}, "on_each_pair's_order": {"agree": 1, "disagree": 0}, "mean_difference": 0.1, "mean_absolute_difference_as_percent_of_the_mean_size": 0.8, "mean_absolute_difference_in_changes_between_members_as_percent_of_their_mean_size": 3.9}}}, {"quantity": "the threshold at 0 K of dissociative attachment, with the electron on what remains, in eV", "methods_and_checks": ["A threshold is the least energy that an electron has to bring for the parts at rest, with no barrier or resonance calculated, and a negative one means that the step gives out energy. Single points in PySCF, in a triple-zeta basis with diffuse functions (quadruple zeta for CCSD(T)), on ωB97X-D3(BJ) structures, with a shared spin–orbit shift and, unless the value is vertical, zero-point energy. A member may never have been made. Each ion has the lowest form that any start reached. Other isomers weren't searched for, and may lie lower. Thresholds of attachment aren't checked against measurements."], "members": [{"member": "e⁻ + ZrF2(OH) → ZrF(OH)⁻ + F (X = F)", "ωB97M-V": 6.1, "PBE0-D3(BJ)": 6.12, "r²SCAN-D4": 6.27, "B2GP-PLYP-D3(BJ)": 6.13, "CCSD(T)": 6.04}, {"member": "e⁻ + ZrCl2(OH) → ZrCl(OH)⁻ + Cl (X = Cl)", "ωB97M-V": 4.3, "PBE0-D3(BJ)": 4.46, "r²SCAN-D4": 4.52, "B2GP-PLYP-D3(BJ)": 4.36, "CCSD(T)": 4.22}, {"member": "e⁻ + Zr(NMe2)2(OH) → Zr(NMe2)(OH)⁻ + NMe2 (X = NMe2, dimethylamido)", "note": "In the reference determinant of B2GP-PLYP-D3(BJ), Zr(NMe2)(OH)⁻ is a mixture of spins (⟨S²⟩ is 0.91, against 0.75 for a pure doublet), which makes B2GP-PLYP-D3(BJ) less sure.", "ωB97M-V": 3.44, "PBE0-D3(BJ)": 3.47, "r²SCAN-D4": 3.44, "B2GP-PLYP-D3(BJ)": 3.61}], "agreement": {"margin": 0.05, "all methods": {"on_each_member's_sign": {"agree": 3, "disagree": 0}, "on_each_pair's_order": {"agree": 3, "disagree": 0}}, "PBE0-D3(BJ) against ωB97M-V": {"on_each_member's_sign": {"agree": 3, "disagree": 0}, "on_each_pair's_order": {"agree": 3, "disagree": 0}, "mean_difference": 0.07, "mean_absolute_difference_as_percent_of_the_mean_size": 1.5, "mean_absolute_difference_in_changes_between_members_as_percent_of_their_mean_size": 5.3}, "r²SCAN-D4 against ωB97M-V": {"on_each_member's_sign": {"agree": 3, "disagree": 0}, "on_each_pair's_order": {"agree": 3, "disagree": 0}, "mean_difference": 0.13, "mean_absolute_difference_as_percent_of_the_mean_size": 2.8, "mean_absolute_difference_in_changes_between_members_as_percent_of_their_mean_size": 8.3}, "B2GP-PLYP-D3(BJ) against ωB97M-V": {"on_each_member's_sign": {"agree": 3, "disagree": 0}, "on_each_pair's_order": {"agree": 3, "disagree": 0}, "mean_difference": 0.0867, "mean_absolute_difference_as_percent_of_the_mean_size": 1.9, "mean_absolute_difference_in_changes_between_members_as_percent_of_their_mean_size": 5.3}, "CCSD(T) against ωB97M-V": {"on_each_member's_sign": {"agree": 2, "disagree": 0}, "on_each_pair's_order": {"agree": 1, "disagree": 0}, "mean_difference": -0.07, "mean_absolute_difference_as_percent_of_the_mean_size": 1.3, "mean_absolute_difference_in_changes_between_members_as_percent_of_their_mean_size": 1.1}}}]}